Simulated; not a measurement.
{"material": "amorphous SiO₂/largely crystalline HfO₂ with an oxide layer of 75% Sr and 25% Li", "family": "dipole layers between amorphous silica and largely crystalline hafnia", "design": {"dopant": "Sr", "codopant": "Li", "share": 25}, "added_cations_1e14_per_cm2": {"Li": 1.81, "Sr": 5.44}, "method": "Learned potentials made this structure. NEP89 quenched the two films, and PET-MAD relaxed them, and then, with every mass set to 25 u, melted the middle of the stack at 5000 K, held it at 3200 K for 4.5 ps, cooled it to 1400 K in 9 ps and then to 100 K, and relaxed it. r²SCAN at 500 eV (PAW, Γ point, dipole correction) then relaxed it for up to 12 steps, towards 0.12 eV/Å. Atoms tagged 0 stayed where the potentials put them, and those tagged 2 moved as one body. The undoped stacks' and crystalline oxides' values were calculated beforehand in the DFT code, with the same PAW files. A threshold shift is the vacuum step of a blank, which is the same stack with a layer of HfO₂, less this stack's.", "check_against_measurements": "This method missed its check: for six elements, differences between mean shifts were 0.32 V off, where 0.25 was allowed and predicting no change gives 0.44. That supports a large change's direction, and not its size. The other quantities are unchecked. No measured shift was compared for Li. Measured with Sr alone, in other stacks: the most negative of five caps of unknown dose (Kirsch et al., Applied Physics Letters, 2008), whose shifts were 0.25 to 0.6 V in size (Sivasubramani et al., VLSI Symposium 2007).", "limits": "There is no silicon channel, gate metal or fixed charge, and the layer was put at the interface by hand. The potentials have no explicit long-range electrostatics. PET-MAD's energies favour large dipoles more than r²SCAN's do, so it probably exaggerates differences between layers. The slab's free faces can set its gap. The melt's height is fixed by an assumed volume for each oxide, which the added thickness mostly repeats.", "note": "This is one small glass. Its step scatters from glass to glass by 0.6 to 1.2 V, depending on the layer, so only the mean of many is a prediction. A state's shares are as the DFT code divides it among the atoms, and another division would give other shares.", "zero_of_the_shifts": "The blank only adds HfO₂ to HfO₂, which should shift nothing, yet its vacuum step lies 0.26 ± 0.05 V from that of the stack with no layer, for an unknown cause. So the zero of these shifts is unsure by about that much, and those from the blank were mostly more negative than the measured ones.", "threshold_shift_of_all_cells_V": {"mean": -1.219, "standard_error": 0.075, "cells": 128, "mean_from_the_stack_with_no_layer": -0.954}, "r2SCAN": {"vacuum_step_hafnia_less_silica_eV": -1.417, "slab_gap_eV": 3.099, "highest_filled_state_shares": {"Si": 0.04, "O": 0.94, "Hf": 0.0, "Sr": 0.02, "Li": 0.0}, "lowest_empty_state_shares": {"Si": 0.0, "O": 0.45, "Hf": 0.55, "Sr": 0.0, "Li": 0.0}, "threshold_shift_V": 0.257, "largest_force_left_eV_per_angstrom": 0.081, "dopants": {"Li": {"effective_coordination_number": 3.66, "oxygen_bond_angstrom": 1.923, "share_of_its_oxygens_on_Si": 0.5, "share_of_its_oxygens_on_Hf": 0.75}, "Sr": {"effective_coordination_number": 5.41, "oxygen_bond_angstrom": 2.549, "share_of_its_oxygens_on_Si": 0.71, "share_of_its_oxygens_on_Hf": 0.54}}, "Si_O_Si_bridges": 39, "oxygens_on_one_Si": 18, "O_O_bonds": 0}, "structure_from_the_learned_potentials": {"cell_angstrom": [10.5, 10.5, 29.0], "elements": "Si Si O O Si O Si O Si Si O O O O O O Si O O Si O O Si O O O O O Si O O O O Si O O Si Si O O Si O Si Si O O Si Si O O O O O O Si O O O O O O O Si O O Si O Si Si O O Si O O O O O O Hf O Hf O O O Hf O O O O O O O Hf O O Hf O O O Hf O Hf Hf Hf Hf O Hf O Hf Hf O Hf O O O O O Hf O O Hf Hf O O Hf Hf O O O O O O O O O Hf Hf O O O Hf O Hf Hf Sr O O Li Sr O Sr Sr O O O Li O Sr Sr", "tags": "010100001110000111011110010011111110011000011100010101100011100111101110222111122111211111221222111121221221211221212112212121111211122211211112111111111111111", "positions_angstrom": [[4.026, 0.804, 6.172], [8.777, 4.637, 10.421], [7.85, 9.579, 5.326], [8.043, 5.989, 9.925], [6.425, 9.243, 6.084], [7.815, 1.216, 8.54], [9.622, 6.257, 6.001], [5.628, 2.714, 8.819], [4.769, 8.108, 10.644], [2.94, 2.586, 10.979], [4.052, 10.133, 15.513], [0.784, 2.546, 5.481], [5.471, 4.987, 5.532], [0.204, 5.222, 5.301], [9.85, 6.064, 7.62], [6.061, 7.674, 9.725], [6.986, 2.122, 9.588], [1.824, 9.519, 9.196], [6.724, 6.075, 7.593], [6.604, 6.263, 9.207], [10.314, 4.598, 9.829], [3.338, 3.838, 10.027], [3.872, 3.115, 16.181], [9.876, 7.841, 5.654], [8.093, 5.905, 5.492], [4.571, 9.616, 10.99], [2.8, 4.302, 5.42], [1.184, 4.244, 7.494], [7.311, 9.987, 14.14], [6.911, 1.2, 10.935], [1.398, 6.552, 8.922], [2.221, 1.518, 9.852], [7.18, 5.698, 13.6], [4.664, 4.011, 9.106], [5.583, 5.133, 9.799], [3.598, 0.368, 7.706], [8.024, 10.09, 8.449], [1.922, 7.891, 9.753], [6.499, 8.638, 14.482], [4.524, 2.376, 6.016], [1.084, 0.961, 5.784], [5.212, 10.276, 5.7], [9.383, 9.387, 5.896], [8.17, 0.151, 11.276], [5.012, 7.236, 12.068], [4.206, 2.155, 11.809], [1.238, 4.073, 5.882], [2.177, 0.593, 8.494], [4.113, 4.438, 7.673], [3.294, 8.253, 13.851], [6.049, 7.687, 5.685], [3.491, 7.497, 9.844], [2.629, 0.649, 5.304], [8.189, 9.599, 9.981], [8.369, 4.648, 13.532], [6.734, 9.429, 7.686], [9.28, 9.691, 7.501], [1.032, 0.646, 7.372], [7.908, 3.403, 9.94], [1.818, 2.966, 12.15], [1.148, 7.873, 11.164], [10.432, 10.447, 5.203], [4.257, 4.004, 6.116], [8.209, 10.431, 15.485], [9.077, 4.683, 12.013], [1.842, 2.42, 13.768], [9.563, 0.858, 11.425], [0.467, 5.274, 8.514], [3.944, 6.866, 13.301], [7.914, 9.717, 12.64], [0.509, 2.969, 14.423], [6.55, 6.152, 5.999], [5.539, 9.832, 22.985], [8.005, 8.413, 21.643], [2.989, 9.956, 23.098], [9.521, 5.112, 14.588], [1.416, 5.066, 16.47], [0.264, 1.183, 21.129], [10.378, 3.826, 16.142], [0.012, 9.984, 23.141], [9.841, 1.409, 22.788], [4.84, 6.441, 14.615], [8.405, 3.322, 16.316], [5.419, 3.058, 15.611], [9.608, 4.747, 22.656], [7.662, 3.195, 13.722], [4.259, 10.139, 18.852], [4.778, 2.724, 19.202], [5.961, 6.483, 18.269], [8.779, 2.389, 19.503], [3.1, 6.613, 23.026], [8.029, 4.561, 21.472], [3.252, 1.318, 19.029], [0.604, 3.072, 22.935], [8.474, 6.439, 23.116], [6.76, 10.017, 21.415], [1.673, 2.672, 19.434], [0.269, 1.981, 17.14], [5.929, 8.918, 17.206], [4.766, 8.09, 18.765], [5.569, 1.357, 21.18], [4.702, 8.324, 15.537], [4.244, 8.296, 22.537], [1.934, 3.068, 21.409], [7.762, 9.777, 17.482], [2.757, 8.322, 21.123], [1.645, 10.019, 21.492], [8.46, 7.935, 17.506], [4.296, 1.109, 22.789], [0.005, 1.318, 18.957], [8.559, 6.536, 19.964], [9.666, 8.088, 22.693], [0.414, 6.499, 22.997], [5.49, 8.255, 20.79], [2.834, 4.861, 21.182], [6.966, 4.059, 18.864], [5.822, 1.8, 23.797], [2.033, 6.447, 17.693], [9.56, 10.001, 18.573], [8.691, 3.019, 23.497], [6.97, 6.388, 21.599], [8.93, 4.594, 19.444], [8.08, 0.929, 22.068], [5.446, 5.094, 20.969], [4.363, 4.996, 22.691], [4.966, 4.872, 18.893], [7.085, 10.415, 19.445], [3.487, 7.803, 17.09], [0.196, 8.404, 21.036], [3.52, 3.073, 22.86], [1.609, 10.493, 19.309], [0.771, 7.972, 17.351], [0.083, 4.563, 20.941], [5.592, 6.825, 22.973], [2.774, 1.204, 21.268], [1.727, 6.523, 21.428], [6.704, 1.989, 19.119], [0.988, 6.539, 19.462], [6.052, 4.352, 23.477], [1.947, 0.814, 13.728], [7.178, 2.139, 15.405], [3.592, 6.4, 19.193], [9.956, 7.89, 18.861], [6.881, 2.866, 22.558], [1.022, 10.257, 11.629], [6.684, 1.235, 17.297], [3.115, 5.595, 12.843], [6.686, 7.344, 13.054], [0.869, 5.662, 12.429], [6.392, 0.801, 14.023], [1.762, 10.241, 16.097], [4.304, 0.107, 13.066], [3.912, 4.414, 17.179], [3.372, 1.794, 17.043], [9.599, 5.135, 17.734], [4.918, 0.245, 17.016], [3.096, 3.07, 14.698], [5.169, 4.097, 13.221], [7.586, 5.927, 16.361]]}, "structure_after_r2SCAN": {"cell_angstrom": [10.5, 10.5, 29.0], "elements": "Si Si O O Si O Si O Si Si O O O O O O Si O O Si O O Si O O O O O Si O O O O Si O O Si Si O O Si O Si Si O O Si Si O O O O O O Si O O O O O O O Si O O Si O Si Si O O Si O O O O O O Hf O Hf O O O Hf O O O O O O O Hf O O Hf O O O Hf O Hf Hf Hf Hf O Hf O Hf Hf O Hf O O O O O Hf O O Hf Hf O O Hf Hf O O O O O O O O O Hf Hf O O O Hf O Hf Hf Sr O O Li Sr O Sr Sr O O O Li O Sr Sr", "tags": "010100001110000111011110010011111110011000011100010101100011100111101110222111122111211111221222111121221221211221212112212121111211122211211112111111111111111", "positions_angstrom": [[4.026, 0.804, 6.172], [8.778, 4.643, 10.35], [7.85, 9.579, 5.326], [8.059, 6.007, 9.875], [6.425, 9.243, 6.084], [7.815, 1.216, 8.54], [9.622, 6.257, 6.001], [5.628, 2.714, 8.819], [4.769, 8.219, 10.489], [2.885, 2.662, 10.88], [4.011, 10.295, 15.265], [0.784, 2.546, 5.481], [5.471, 4.987, 5.532], [0.204, 5.222, 5.301], [9.85, 6.064, 7.62], [6.082, 7.703, 9.658], [6.98, 2.128, 9.57], [1.803, 9.54, 9.186], [6.724, 6.075, 7.593], [6.608, 6.275, 9.192], [10.312, 4.551, 9.789], [3.303, 3.905, 9.946], [3.786, 3.288, 15.916], [9.876, 7.841, 5.654], [8.093, 5.905, 5.492], [4.582, 9.75, 10.735], [2.8, 4.302, 5.42], [1.184, 4.244, 7.494], [7.318, 10.095, 14.024], [6.901, 1.221, 10.922], [1.382, 6.547, 8.945], [2.194, 1.549, 9.819], [7.108, 5.828, 13.381], [4.677, 4.023, 9.093], [5.588, 5.146, 9.812], [3.598, 0.368, 7.706], [8.024, 10.09, 8.449], [1.922, 7.908, 9.723], [6.513, 8.739, 14.364], [4.524, 2.376, 6.016], [1.084, 0.961, 5.784], [5.212, 10.276, 5.7], [9.383, 9.387, 5.896], [8.212, 0.234, 11.218], [4.972, 7.434, 11.957], [4.166, 2.264, 11.708], [1.238, 4.073, 5.882], [2.177, 0.593, 8.494], [4.113, 4.438, 7.673], [3.185, 8.386, 13.681], [6.049, 7.687, 5.685], [3.5, 7.554, 9.725], [2.629, 0.649, 5.304], [8.221, 9.62, 9.982], [8.29, 4.768, 13.373], [6.734, 9.429, 7.686], [9.28, 9.691, 7.501], [1.032, 0.646, 7.372], [7.885, 3.421, 9.896], [1.751, 3.096, 11.996], [1.182, 7.899, 11.15], [10.432, 10.447, 5.203], [4.257, 4.004, 6.116], [8.2, 10.6, 15.342], [9.08, 4.739, 11.926], [1.739, 2.552, 13.592], [9.574, 1.003, 11.295], [0.467, 5.274, 8.514], [3.876, 7.017, 13.138], [8.04, 9.81, 12.593], [0.393, 3.131, 14.196], [6.55, 6.152, 5.999], [5.45, 10.027, 22.703], [7.916, 8.608, 21.361], [2.9, 10.151, 22.816], [9.402, 5.257, 14.454], [1.326, 5.205, 16.226], [0.174, 1.391, 20.852], [10.28, 3.969, 15.938], [-0.077, 10.178, 22.86], [9.752, 1.604, 22.507], [4.778, 6.611, 14.455], [8.311, 3.434, 16.138], [5.321, 3.202, 15.331], [9.519, 4.941, 22.374], [7.571, 3.323, 13.527], [4.157, 10.34, 18.606], [4.659, 2.921, 18.95], [5.841, 6.677, 18.0], [8.683, 2.568, 19.213], [3.012, 6.808, 22.744], [7.94, 4.756, 21.19], [3.148, 1.519, 18.745], [0.516, 3.267, 22.653], [8.385, 6.634, 22.834], [6.672, 10.212, 21.134], [1.566, 2.853, 19.154], [0.204, 2.106, 16.88], [5.829, 9.105, 17.016], [4.638, 8.275, 18.528], [5.48, 1.552, 20.898], [4.645, 8.489, 15.348], [4.155, 8.49, 22.255], [1.845, 3.263, 21.128], [7.668, 9.948, 17.282], [2.668, 8.517, 20.841], [1.556, 10.214, 21.21], [8.358, 8.11, 17.245], [4.207, 1.304, 22.507], [-0.096, 1.479, 18.694], [8.456, 6.713, 19.687], [9.577, 8.283, 22.412], [0.325, 6.694, 22.716], [5.395, 8.451, 20.516], [2.745, 5.055, 20.9], [6.85, 4.25, 18.594], [5.733, 1.994, 23.515], [1.936, 6.614, 17.42], [9.474, 10.151, 18.344], [8.602, 3.214, 23.216], [6.881, 6.582, 21.317], [8.818, 4.761, 19.172], [7.991, 1.124, 21.786], [5.356, 5.284, 20.693], [4.274, 5.191, 22.409], [4.86, 5.061, 18.624], [7.008, 10.621, 19.189], [3.36, 8.025, 16.854], [0.113, 8.572, 20.762], [3.431, 3.268, 22.578], [1.517, 10.669, 19.048], [0.659, 8.113, 17.047], [-0.009, 4.759, 20.662], [5.504, 7.02, 22.691], [2.685, 1.399, 20.986], [1.638, 6.718, 21.146], [6.589, 2.188, 18.855], [0.9, 6.716, 19.176], [5.963, 4.547, 23.195], [1.869, 0.948, 13.571], [7.086, 2.281, 15.19], [3.482, 6.577, 18.935], [9.863, 8.046, 18.578], [6.792, 3.061, 22.276], [0.96, 10.274, 11.556], [6.545, 1.402, 17.058], [3.102, 5.729, 12.647], [6.635, 7.484, 12.909], [0.837, 5.705, 12.359], [6.363, 0.872, 13.842], [1.695, 10.328, 15.875], [4.288, 0.206, 12.842], [3.84, 4.594, 16.901], [3.289, 1.967, 16.77], [9.497, 5.332, 17.481], [4.835, 0.426, 16.777], [2.98, 3.259, 14.468], [5.101, 4.252, 12.965], [7.469, 6.131, 16.102]]}, "run_times": ["melt and quench of 2 cells with the learned potential PET-MAD, 64 runs (159 atoms): 2,457 to 6,247 s each on 4 vCPUs (AMD EPYC, Intel Xeon).", "r²SCAN relaxation, 128 runs (159 atoms): 148 to 805 s each on 16 vCPUs (AMD EPYC, Intel Xeon).", "HSE06 single point, 4 runs (159 atoms): 485 to 818 s each on 16 vCPUs (AMD EPYC, Intel Xeon)."]}